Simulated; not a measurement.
{"formula": "Y2Pt4Zn5", "space_group": "Fmmm", "property": "optical response and colour of a metal", "method": {"name": "r²SCAN", "program": "dft", "known_error": "In our tests on 21 metals, its reflectance near 633 nm missed the measured one by 4 percentage points in the median, but by 19 to 28 in copper, TiN and AuAl₂, and in an earlier test by 38 in VN."}, "notes": ["The spectrum is that of independent particles, without local fields or spin–orbit coupling. The free electrons' damping isn't calculated, but taken as 0.1 eV. The transitions between bands are smeared by 0.1 eV, and their lifetimes, which would smooth peaks and dips, are left out.", "A reflectance is a flat surface's at normal incidence, and the colour is that of its mirror reflection in daylight. They and ε are means over polarisations. The film is free-standing and has that mean ε, and the sunlight is AM1.5G. The sphere is far smaller than the wavelength, and a value for a range is a mean over photon energy.", "The lowest plasmon is taken as the first energy at which ε₁ rises through zero with an ε₂ under 2, or under 5 if that zero is sharp. The strongest peak of energy loss can lie far higher. Over 8 eV ε₁ often grazes zero, so the plasmon can be many eV wide, and another zero could have counted. Its energy hasn't been tested against measurement."], "values": {"unscreened_plasma_energy_of_free_electrons_eV": 3.2, "least_unscreened_plasma_energy_over_polarisations_eV": 2.25, "polarisation_of_plasmon_and_onset": "along c", "lowest_plasmon_eV": 12.49, "interband_onset_eV": null, "reflectance_percent": {"450 nm": 45, "550 nm": 53, "633 nm": 59, "650 nm": 61}, "permittivity_at_633_nm": {"ε1": -5.3, "ε2": 16}, "interband_ε2": {"0.5 eV": 93, "0.75 eV": 44, "1 eV": 29, "1.25 eV": 21, "1.5 eV": 25, "2 eV": 15, "3 eV": 10, "5 eV": 7.3}, "plasmonic_quality_−ε1/ε2_at_633_nm": 0.33, "colour_CIELAB": {"L*": 78, "a*": 3, "b*": 8, "C*": 9}, "sunlight_absorbed_by_an_opaque_piece_percent": 41, "daylight_through_a_10_nm_film_percent": 33, "width_of_hyperbolic_range_eV": 0.0, "absorption_of_a_small_sphere_in_water_um2_per_um3": {"400 to 700 nm": 20, "700 to 1350 nm": 5.0}, "mean_interband_ε2_from_800_to_2500_nm": 36}, "structure": {"cell": {"a": 5.22, "b": 9.23, "c": 16.355}, "sites": [["Y", "8i", 0, 0, 0.3489], ["Pt", "16m", 0, 0.1572, 0.1275], ["Zn", "4a", 0, 0, 0], ["Zn", "8e", 0.25, 0.25, 0], ["Zn", "8f", 0.25, 0.25, 0.25]], "relaxed_in": "r²SCAN", "starting_structure": "a calculated one from the Alexandria database"}, "ground_state": {"method": "r²SCAN", "program": "dft", "energy_above_hull_meV_per_atom": 54, "magnetic_order": "none"}, "notes_on_the_results": {"notes": ["The free electrons' plasma energy is 3.20 eV (2.2 along a, 2.7 along b and 4.3 along c). The plasmon is given for light polarised along c, where the crystal conducts best. That polarisation's ε₁ first rises through zero at 7.79 eV, but with an ε₂ of 3.0 that is too damped to count as a plasmon. With such a loss a zero counts only if its width is under a fifth of its energy, and this one's width is more than that energy. The lowest zero that is sharp, or has little loss, is the plasmon at 12.49 eV.", "For light polarised along c, the ε₂ of the transitions between bands is already over 1 at 0.3 eV, the lowest energy that is looked at, so no onset is given. A clear window, in which it stays under 1 just above the plasmon, is looked for only where the plasmon lies under 5 eV.", "At 633 nm, by axis, ε is −0.47 + 20i along a, −3.3 + 15i along b and −12 + 13i along c. Depending on the polarisation, it reflects 54% along a, 54% along b and 69% along c, a contrast of 16 points by the unrounded values.", "The absorption of a small sphere of it in water has no strong, clear peak between 0.5 and 5 eV, but rises to 77 μm² per μm³ by 5 eV. The sphere's plasmon needs ε₁ near −3.5 and a small ε₂.", "From 2.19 eV to 4.70 eV, ε₁ is negative for one polarisation and positive for another, and that is the widest of several such stretches. But to count as hyperbolic it has to be larger in size than ε₂ in both, and no such range is 0.05 eV wide. Within that stretch it comes nearest at 3.28 eV, where ε is 1.5 + 13i along a, 2.7 + 8.5i along b and −3.8 + 9.3i along c."]}, "run_times": {"this_property": ["r²SCAN single point with independent-particle optics (11 atoms, 324 k-points, 166 bands, k·p interpolation between the k-points): 2.2 min on 4 vCPUs (AMD EPYC)."]}}